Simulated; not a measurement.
{"formula": "Ba2Zn5Ge", "space_group": "Cmcm", "property": "electric field gradients and quadrupole couplings", "method": {"name": "r²SCAN", "program": "dft", "known_error": "In our tests on 74 crystals, 83 quadrupole couplings of various elements lay typically 10% from the measured ones, and within 25% four times in five, though small ones can be far off."}, "notes": ["The gradients are for atoms at rest. Vzz is the tensor's principal value of largest size. A coupling is the size of eQVzz/h, for the isotope's tabulated quadrupole moment Q (Stone, IAEA, INDC(NDS)-0833, 2021). A site's number counts its element's sites in the structure's order."], "caution": "Some of these results are doubtful; see the notes after them.", "structure": {"cell": {"a": 4.879, "b": 16.863, "c": 9.159}, "sites": [["Ba", "4a", 0, 0, 0], ["Ba", "4c", 0, 0.2096, 0.25], ["Zn", "4c", 0, 0.4116, 0.25], ["Zn", "8f", 0, 0.186, 0.6091], ["Zn", "8f", 0, 0.3505, 0.5138], ["Ge", "4c", 0, 0.5641, 0.25]], "relaxed_in": "r²SCAN", "starting_structure": "a calculated one from the Alexandria database"}, "values": {"sites": {"Ba1": {"Vzz_1e21_V_per_m2": 8.23, "asymmetry": 0.11, "isotope": "137Ba", "quadrupole_coupling_size_MHz": 47.0, "highest_NQR_line_MHz": 23.5}, "Ba2": {"Vzz_1e21_V_per_m2": 3.91, "asymmetry": 0.87, "isotope": "137Ba", "quadrupole_coupling_size_MHz": 22.3, "highest_NQR_line_MHz": 12.5}, "Zn1": {"Vzz_1e21_V_per_m2": 4.25, "asymmetry": 0.61, "Vzz_axis": "along a", "isotope": "67Zn", "quadrupole_coupling_size_MHz": 12.5, "highest_NQR_line_MHz": 3.54}, "Zn2": {"Vzz_1e21_V_per_m2": 2.44, "asymmetry": 0.92, "Vzz_axis": "at 83° to its shortest bond (to Zn)", "isotope": "67Zn", "quadrupole_coupling_size_MHz": 7.2, "highest_NQR_line_MHz": 1.93}, "Zn3": {"Vzz_1e21_V_per_m2": -3.66, "asymmetry": 0.93, "Vzz_axis": "towards a neighbouring Ge", "isotope": "67Zn", "quadrupole_coupling_size_MHz": 10.8, "highest_NQR_line_MHz": 2.89}, "Ge": {"Vzz_1e21_V_per_m2": -5.49, "asymmetry": 0.26, "isotope": "73Ge", "quadrupole_coupling_size_MHz": 26.0, "highest_NQR_line_MHz": 4.32}}}, "ground_state": {"method": "r²SCAN", "program": "dft", "energy_above_hull_meV_per_atom": 106, "magnetic_order": "none"}, "notes_on_the_results": {"notes": ["At Ba1, Ba2 and Ge, a coarser mesh of k-points may change the gradient by up to a quarter, or by 0.04 × 10²¹ V/m² where it is small.", "Where the asymmetry is near 1, Vzz's sign and axis say little."]}, "run_times": {"this_property": ["r²SCAN single point with electric field gradients, 2 runs (16 atoms): 30 s (240 k-points) and 48 s (540 k-points) on 16 vCPUs (Intel Xeon)."]}}